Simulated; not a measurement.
{"molecule": "HfCl(OEt)", "what": "How chloro(ethoxo)hafnium ionises, takes up an electron and breaks into ions, in the gas", "formula": "C2H5ClHfO", "ligands": {"OEt": "ethoxo"}, "about": "Each species is calculated as one molecule in vacuum, in its lowest form found. Molecules are chosen to fill series, and some have never been made.", "series": ["The ions of MCl(OEt), in the gas", "The ions of Hf(OEt)X, in the gas", "The ions of HfClX, in the gas", "The ions of HfClₙ(OEt), in the gas", "The ions of HfCl₂₋ₙ(OEt)ₙ, in the gas", "Ions by the loss of Cl from MCl(OEt), in the gas", "Ions by the loss of X from Hf(OEt)X, in the gas", "Ions by the loss of Cl from HfClX, in the gas", "Ions by the loss of Cl from HfClₙ(OEt), in the gas", "Ions by the loss of OEt from MCl(OEt), in the gas", "Ions by the loss of OEt from Hf(OEt)X, in the gas", "Ions by the loss of X from HfClX, in the gas", "Ions by the loss of OEt from HfClₙ(OEt), in the gas"], "method": {"program": "PySCF 2.15.1, with density fitting. Our own code converges most of its orbitals, by direct minimisation, moves the atoms, and does some of its sums in a faster order.", "structures": "Relaxed in ωB97X-D3(BJ) and def2-TZVP (def2-SVP on C and H past 12 atoms), with core potentials beyond Kr, and with diffuse s and p functions for an anion. Differences of its forces gave the harmonic vibrations. Hirshfeld's charges and spins rest on spherical, spin-restricted Hartree–Fock atoms in their ground configurations, with fractional fillings.", "search": "A neutral's shapes, conformers and spins were searched with the learned potential OrbMol-v2, and then with DFT. Each ion was relaxed in its likely spins, first in def2-SVP, from the neutral's structure, from forms that the potential proposed and, with up to 8 atoms, from stretched and bent ones. It's the lowest form that any start reached, even if its bonds changed. Other isomers weren't searched for, and may lie lower.", "energies": "Differences of single points on those structures, with all electrons and scalar relativity (X2C), in x2c-TZVPPall with diffuse s, p and d functions (on H, x2c-TZVPall with a diffuse s). Each electronic state is the lowest found in ωB97X-D3(BJ), and the other methods start from it. Open shells are unrestricted, and so is a singlet where that was found to lower it. The main method is ωB97M-V, whose VV10 term is added after convergence, and B2GP-PLYP is a double hybrid. Each species has the spin that is lowest in ωB97M-V, unless all three other functionals put another lower. PBE0, and r²SCAN more so, tend to spread a hole or an extra electron too widely, which makes such ions too stable. An anion counts only if it holds its electron, in ωB97M-V and at its own structure, since the energy of one that doesn't depends on the basis.", "CCSD(T)": "On BHandHLYP's determinant of the same state, in x2c-QZVPPall with diffuse s to f functions (on H, x2c-TZVPPall with diffuse s and p). The empty orbitals are cut to the natural ones with fillings over about 10⁻⁴, and MP2 adds the rest. The valence is correlated, with the outer core of groups 1 to 12 and the filled d shell of groups 13 and 14. It isn't extrapolated to a complete basis.", "shared_terms": "Every method's value includes the same spin–orbit shift, from two-component X2C with Boettger's screening, in a split-valence basis, with 30% exact and 70% non-collinear Slater exchange, whose spin part is scaled where a transition metal's spin would otherwise change. In tests that scaling itself lowered a state by up to 0.14 eV (2% of an ionisation energy), and which states had it isn't recorded. The shift can also miss much of a degenerate level's lowering, which matters most in small radicals of heavy metals. Adiabatic values and thresholds are for 0 K, with the same unscaled zero-point energies. Vertical ones have none. An affinity is positive where the anion lies below the neutral.", "neutrals_whose_search_was_refined_in_PBE0-D3(BJ)_in_dft": ["HfCl", "OEt"]}, "checks_against_measurements": ["On 24 measured vertical ionisation energies of transition metals' compounds (d⁰ and d¹⁰ halides and oxides, metallocenes and two carbonyls), ωB97M-V is off by a mean of 0.22 eV (2.3%), which passes the limit of 5% that was set beforehand, as do its trends. It had no case like this one, so this counts as unchecked.", "On 23 measured adiabatic ionisation energies of transition metals' compounds (small oxides, carbonyls, Cp compounds and three monofluorides), ωB97M-V is off by a mean of 0.22 eV (2.9%), which passes the limit of 5% that was set beforehand, as do its trends. It had no case like this one, so this counts as unchecked.", "On 36 measured adiabatic electron affinities of transition metals' compounds (mostly oxides and carbonyls, with only two halides), ωB97M-V is off by a mean of 0.20 eV (9.8%), which passes the limit of 12% that was set beforehand, as do its trends. It had no case like this one, so this counts as unchecked.", "On 14 measured vertical detachment energies (two thirds of them of metal halides' closed-shell anions), ωB97M-V is off by a mean of 0.13 eV (2.7%), but that is too few to judge. It gave no value for 1 more. Its mean signed error is -2.0%, and its largest is 0.22 eV. Its differences between related molecules are 17% off, and 5 of the 5 that are clearly not zero have the right sign. The other methods' mean errors are PBE0-D3(BJ) 11.1% on 14, r²SCAN-D4 15.0% on 14, B2GP-PLYP-D3(BJ) 5.4% on 14, CCSD(T) 1.2% on 14.", "On 16 measured thresholds of dissociative ionisation (of halomethanes, three hydrides and three carbonyls), ωB97M-V is off by a mean of 0.25 eV (2.1%), which passes the limit of 3% that was set beforehand, as do its trends. It had no case like this one, so this counts as unchecked.", "Vertical affinities and the other thresholds have no check of their own."], "check_of_the_search": "120 of these molecules, of up to 25 atoms, were drawn at random and calculated again from other starts, with twice the search. Of 63 main-group ones, 59 kept their ionisation energies and adiabatic affinity within 0.05 eV (about 0.5% of an ionisation energy), and in 1 a value changed by over 0.2 eV or only one search found the ion. Of 57 with a transition metal, 54 kept their ionisation energies and adiabatic affinity within 0.05 eV (about 0.5% of an ionisation energy), and in none a value changed by over 0.2 eV or only one search found the ion.", "check_in_a_second_code": "Psi4 1.11 repeated ωB97M-V's single points for 56 small molecules drawn at random, from its own first guess and with no search for the electronic state. Of 99 adiabatic ionisation energies and affinities, 88 agree within 0.02 eV (about 0.2% of an ionisation energy, or 1% of an affinity), and 9 differ by over 0.1 eV. In 8 of those Psi4's total energies are the higher, as they would be if it stopped in a higher state. The median difference is 0.3 meV. ", "doubts": ["Some of these results are doubtful; see the notes after them."], "ionisation": {"vertical_ionisation_energy": {"eV": {"ωB97M-V": 7.41, "PBE0-D3(BJ)": 7.13, "r²SCAN-D4": 7.2, "B2GP-PLYP-D3(BJ)": 7.22, "CCSD(T)": 7.39}, "agreement": "They agree on its sign, and span 0.28 eV (4% of ωB97M-V's).", "of_which_eV": {"spin–orbit": 0.06}}, "adiabatic_ionisation_energy": {"eV": {"ωB97M-V": 6.89, "PBE0-D3(BJ)": 6.54, "r²SCAN-D4": 6.51, "B2GP-PLYP-D3(BJ)": 6.73, "CCSD(T)": 6.93}, "agreement": "They agree on its sign, and span 0.42 eV (6% of ωB97M-V's).", "of_which_eV": {"zero-point": 0.01, "spin–orbit": 0.02}}, "the_ion's_relaxation_from_the_neutral's_structure_in_ωB97M-V_eV": -0.51, "the_orbital_that_is_emptied_in_ωB97M-V": {"percent_on": {"Hf 6s": 65, "Hf 5d": 30, "beyond the free atoms' filled and partly filled shells": 4}, "rms_radius_Å": 1.8, "without_that_electron_it_is_a": "doublet"}}, "attachment": {"adiabatic_electron_affinity": {"eV": {"ωB97M-V": 0.66, "PBE0-D3(BJ)": 0.8, "r²SCAN-D4": 0.77, "B2GP-PLYP-D3(BJ)": 0.68, "CCSD(T)": 0.68}, "agreement": "They agree on its sign, and span 0.14 eV (21% of ωB97M-V's).", "of_which_eV": {"zero-point": 0.03, "spin–orbit": 0.05}}, "anion's_vertical_detachment_energy": {"eV": {"ωB97M-V": 0.8, "PBE0-D3(BJ)": 0.89, "r²SCAN-D4": 0.89, "B2GP-PLYP-D3(BJ)": 0.83, "CCSD(T)": 0.8}, "agreement": "They agree on its sign, and span 0.09 eV (11% of ωB97M-V's).", "of_which_eV": {"spin–orbit": 0.06}}, "the_ion's_relaxation_from_the_neutral's_structure_in_ωB97M-V_eV": -0.16, "the_extra_electron's_orbital_in_the_relaxed_anion_in_ωB97M-V": {"percent_on": {"Hf 5d": 94, "beyond the free atoms' filled and partly filled shells": 5}, "rms_radius_Å": 1.6, "without_that_electron_it_is_a": "singlet"}}, "breaking": {"a_threshold_is": "The least energy that an electron has to bring, for two parts at rest in their lowest forms. An ion can appear later than that, since no barrier or rate of breaking is calculated, and attachment happens only at the molecule's resonances, which aren't calculated either. A negative threshold means that the step gives out energy. To break a bond into neutrals or an ion pair, an electron usually has to excite the molecule first, which can take several eV more than the energy given. Only the breaks that are listed were calculated, and another, such as one within a ligand or the loss of H2 or HX, may need less.", "breaks": [{"parts": [{"species": "Hf(OEt)", "name": "ethoxohafnium", "spins": {"Hf(OEt)": "doublet", "Hf(OEt)⁺": "singlet"}, "in_ωB97M-V_eV": {"adiabatic ionisation energy": 6.02}, "notes": ["The lowest form found of Hf(OEt)⁻ doesn't hold its electron in ωB97M-V."]}, {"species": "Cl", "name": "chlorine atom", "spins": {"Cl": "doublet", "Cl⁺": "triplet", "Cl⁻": "singlet"}, "in_ωB97M-V_eV": {"adiabatic ionisation energy": 12.99, "adiabatic electron affinity": 3.59}}], "thresholds": [{"bond dissociation energy at 0 K": "HfCl(OEt) → Hf(OEt) + Cl", "eV": {"ωB97M-V": 5.25, "PBE0-D3(BJ)": 5.14, "r²SCAN-D4": 5.28, "B2GP-PLYP-D3(BJ)": 5.3, "CCSD(T)": 5.24}, "agreement": "They agree on its sign, and span 0.16 eV (3% of ωB97M-V's).", "of_which_eV": {"zero-point": -0.04, "spin–orbit": -0.15}}, {"dissociative ionisation": "e⁻ + HfCl(OEt) → Hf(OEt)⁺ + Cl + 2 e⁻", "eV": {"ωB97M-V": 11.27, "PBE0-D3(BJ)": 11.17, "r²SCAN-D4": 11.29, "B2GP-PLYP-D3(BJ)": 11.22, "CCSD(T)": 11.3}, "agreement": "They agree on its sign, and span 0.13 eV (1% of ωB97M-V's).", "of_which_eV": {"zero-point": -0.02, "spin–orbit": -0.05}, "dissociation_energy_of_HfCl(OEt)⁺_into_these_in_ωB97M-V_eV": 4.38}, {"dissociative ionisation": "e⁻ + HfCl(OEt) → Hf(OEt) + Cl⁺ + 2 e⁻", "eV": {"ωB97M-V": 18.24, "PBE0-D3(BJ)": 18.11, "r²SCAN-D4": 18.31, "B2GP-PLYP-D3(BJ)": 18.18, "CCSD(T)": 18.14}, "agreement": "They agree on its sign, and span 0.20 eV (1% of ωB97M-V's).", "of_which_eV": {"zero-point": -0.04, "spin–orbit": -0.12}, "dissociation_energy_of_HfCl(OEt)⁺_into_these_in_ωB97M-V_eV": 11.35}, {"dissociative attachment": "e⁻ + HfCl(OEt) → Hf(OEt) + Cl⁻", "eV": {"ωB97M-V": 1.67, "PBE0-D3(BJ)": 1.62, "r²SCAN-D4": 1.71, "B2GP-PLYP-D3(BJ)": 1.79, "CCSD(T)": 1.72}, "agreement": "They agree on its sign, and span 0.17 eV (10% of ωB97M-V's).", "of_which_eV": {"zero-point": -0.04, "spin–orbit": -0.11}, "dissociation_energy_of_HfCl(OEt)⁻_into_these_in_ωB97M-V_eV": 2.33}, {"ion pair": "e⁻ + HfCl(OEt) → Hf(OEt)⁺ + Cl⁻ + e⁻", "eV": {"ωB97M-V": 7.68, "PBE0-D3(BJ)": 7.65, "r²SCAN-D4": 7.72, "B2GP-PLYP-D3(BJ)": 7.72, "CCSD(T)": 7.77}, "agreement": "They agree on its sign, and span 0.12 eV (2% of ωB97M-V's).", "of_which_eV": {"zero-point": -0.02, "spin–orbit": -0.01}}]}, {"parts": [{"species": "HfCl", "name": "hafnium monochloride", "spins": {"HfCl": "doublet", "HfCl⁺": "singlet", "HfCl⁻": "triplet"}, "in_ωB97M-V_eV": {"adiabatic ionisation energy": 6.98, "adiabatic electron affinity": 0.33}}, {"species": "OEt", "name": "ethoxyl radical", "spins": {"OEt": "doublet", "OEt⁺": "singlet", "OEt⁻": "singlet"}, "in_ωB97M-V_eV": {"adiabatic ionisation energy, to OEt⁺ (rearranged)": 6.28, "adiabatic electron affinity": 1.55}, "notes": ["OEt⁺ has 1 stretched or broken C–H bond (1.89 Å) and 1 new O–H contact at a bonding distance (0.98 Å).", "In the search's def2-SVP, the lowest form with the neutral's bonds is a triplet 3.9 eV higher, which may not be a minimum."]}], "thresholds": [{"bond dissociation energy at 0 K": "HfCl(OEt) → HfCl + OEt", "eV": {"ωB97M-V": 5.31, "PBE0-D3(BJ)": 5.15, "r²SCAN-D4": 5.27, "B2GP-PLYP-D3(BJ)": 5.52, "CCSD(T)": 5.47}, "agreement": "They agree on its sign, and span 0.37 eV (7% of ωB97M-V's).", "of_which_eV": {"zero-point": -0.16, "spin–orbit": -0.13}}, {"dissociative ionisation": "e⁻ + HfCl(OEt) → HfCl⁺ + OEt + 2 e⁻", "eV": {"ωB97M-V": 12.29, "PBE0-D3(BJ)": 12.07, "r²SCAN-D4": 12.1, "B2GP-PLYP-D3(BJ)": 12.49, "CCSD(T)": 12.54}, "agreement": "They agree on its sign, and span 0.47 eV (4% of ωB97M-V's).", "of_which_eV": {"zero-point": -0.16, "spin–orbit": -0.02}, "dissociation_energy_of_HfCl(OEt)⁺_into_these_in_ωB97M-V_eV": 5.4}, {"dissociative ionisation": "e⁻ + HfCl(OEt) → HfCl + OEt⁺ (rearranged) + 2 e⁻", "eV": {"ωB97M-V": 11.59, "PBE0-D3(BJ)": 11.56, "r²SCAN-D4": 11.71, "B2GP-PLYP-D3(BJ)": 11.81, "CCSD(T)": 11.78}, "agreement": "They agree on its sign, and span 0.25 eV (2% of ωB97M-V's).", "of_which_eV": {"zero-point": -0.05, "spin–orbit": -0.13}, "dissociation_energy_of_HfCl(OEt)⁺_into_these_in_ωB97M-V_eV": 4.7}, {"dissociative attachment": "e⁻ + HfCl(OEt) → HfCl⁻ + OEt", "eV": {"ωB97M-V": 4.98, "PBE0-D3(BJ)": 4.65, "r²SCAN-D4": 4.67, "B2GP-PLYP-D3(BJ)": 5.16, "CCSD(T)": 5.09}, "agreement": "They agree on its sign, and span 0.51 eV (10% of ωB97M-V's).", "of_which_eV": {"zero-point": -0.17, "spin–orbit": 0.01}, "dissociation_energy_of_HfCl(OEt)⁻_into_these_in_ωB97M-V_eV": 5.64}, {"dissociative attachment": "e⁻ + HfCl(OEt) → HfCl + OEt⁻", "eV": {"ωB97M-V": 3.76, "PBE0-D3(BJ)": 3.7, "r²SCAN-D4": 3.77, "B2GP-PLYP-D3(BJ)": 3.92, "CCSD(T)": 3.81}, "agreement": "They agree on its sign, and span 0.22 eV (6% of ωB97M-V's).", "of_which_eV": {"zero-point": -0.16, "spin–orbit": -0.13}, "dissociation_energy_of_HfCl(OEt)⁻_into_these_in_ωB97M-V_eV": 4.42}, {"ion pair": "e⁻ + HfCl(OEt) → HfCl⁺ + OEt⁻ + e⁻", "eV": {"ωB97M-V": 10.75, "PBE0-D3(BJ)": 10.61, "r²SCAN-D4": 10.6, "B2GP-PLYP-D3(BJ)": 10.89, "CCSD(T)": 10.88}, "agreement": "They agree on its sign, and span 0.29 eV (3% of ωB97M-V's).", "of_which_eV": {"zero-point": -0.15, "spin–orbit": -0.02}}]}], "notes": ["In ωB97M-V the lowest dissociative ionisation here is e⁻ + HfCl(OEt) → Hf(OEt)⁺ + Cl + 2 e⁻, at 11.27 eV. It's the lowest in the other methods too.", "In ωB97M-V the lowest dissociative attachment here is e⁻ + HfCl(OEt) → Hf(OEt) + Cl⁻, at 1.67 eV. It's the lowest in the other methods too."]}, "structures": [{"species": "HfCl(OEt)", "spin": "singlet", "spins_relaxed": ["singlet", "triplet"], "starts_relaxed": {"by the learned potential": 66, "by DFT": 5}, "in_ωB97X-D3(BJ)": {"parts": [{"part": "Hf", "count": 1, "Hirshfeld_charge_e": 0.43}, {"part": "Cl", "count": 1, "distances_Å": {"Hf–Cl": 2.349}, "Hirshfeld_charge_e": -0.26}, {"part": "OEt", "count": 1, "distances_Å": {"Hf–O": 1.884}, "Hirshfeld_charge_e": -0.17}], "angles_degrees": {"Cl–Hf–O": [153]}, "zero_point_energy_eV": 1.947, "atoms_Å": "Hf 0.000 0.000 0.000; Cl -1.772 -0.721 -1.364; C 0.560 -1.159 3.666; C 1.528 -0.304 2.869; O 1.020 -0.028 1.583; H -0.398 -0.645 3.781; H 0.965 -1.365 4.660; H 0.384 -2.111 3.160; H 1.711 0.649 3.375; H 2.490 -0.813 2.753"}}, {"species": "HfCl(OEt)⁺", "spin": "doublet", "⟨S²⟩_in_ωB97M-V": 0.75, "starts_relaxed": {"by the learned potential": 24, "by DFT": 3}, "in_ωB97X-D3(BJ)": {"parts": [{"part": "Hf", "count": 1, "Hirshfeld_charge_e": 1.05, "Hirshfeld_spin": 0.97}, {"part": "Cl", "count": 1, "distances_Å": {"Hf–Cl": 2.264}, "Hirshfeld_charge_e": -0.07, "Hirshfeld_spin": 0.02}, {"part": "OEt", "count": 1, "distances_Å": {"Hf–O": 1.819}, "Hirshfeld_charge_e": 0.02, "Hirshfeld_spin": 0.01}], "angles_degrees": {"Cl–Hf–O": [111]}, "zero_point_energy_eV": 1.96, "atoms_Å": "Hf 0.000 0.000 0.000; Cl 1.932 0.403 1.109; C 1.581 2.628 -2.194; C 0.252 1.990 -2.522; O -0.103 1.026 -1.499; H 2.377 1.881 -2.156; H 1.832 3.352 -2.972; H 1.538 3.158 -1.240; H -0.563 2.715 -2.550; H 0.274 1.439 -3.462"}}, {"species": "HfCl(OEt)⁻", "spin": "doublet", "⟨S²⟩_in_ωB97M-V": 0.76, "spins_relaxed": ["doublet", "quartet"], "starts_relaxed": {"by the learned potential": 48, "by DFT": 6}, "in_ωB97X-D3(BJ)": {"parts": [{"part": "Hf", "count": 1, "Hirshfeld_charge_e": -0.21, "Hirshfeld_spin": 0.99}, {"part": "Cl", "count": 1, "distances_Å": {"Hf–Cl": 2.452}, "Hirshfeld_charge_e": -0.41, "Hirshfeld_spin": 0.01}, {"part": "OEt", "count": 1, "distances_Å": {"Hf–O": 1.951}, "Hirshfeld_charge_e": -0.38, "Hirshfeld_spin": 0.01}], "angles_degrees": {"Cl–Hf–O": [179]}, "zero_point_energy_eV": 1.915, "atoms_Å": "Hf 0.000 0.000 0.000; Cl -0.501 0.535 -2.340; C 0.891 -2.366 3.236; C 0.673 -0.859 3.147; O 0.394 -0.460 1.854; H -0.004 -2.893 2.894; H 1.112 -2.670 4.266; H 1.722 -2.662 2.591; H -0.154 -0.572 3.815; H 1.573 -0.340 3.514"}}], "notes_on_the_results": {"doubts": ["In the reference determinant of CCSD(T), Hf(OEt)⁺ is a mixture of spins (⟨S²⟩ is 0.42, against 0.00 for a pure singlet), which makes CCSD(T) less sure.", "In the reference determinant of B2GP-PLYP-D3(BJ), HfCl is a mixture of spins (⟨S²⟩ is 0.90, against 0.75 for a pure doublet), which makes B2GP-PLYP-D3(BJ) less sure.", "In ωB97M-V, HfCl⁺ is a mixture of spins (⟨S²⟩ is 0.39, against 0.00 for a pure singlet), and no energy is corrected for that.", "OEt keeps 1 imaginary mode, of up to 64i cm⁻¹, which pushing the atoms that way didn't remove."]}, "run_times": ["search over shapes, conformers and spins, with the learned potential OrbMol-v2, 2 runs (9 to 10 atoms): 27 s each on 4 vCPUs (AMD EPYC, Intel Xeon).", "ωB97X-D3(BJ) relaxations of a neutral species, with its vibrations, and its single points in four functionals and with spin–orbit coupling, and its ions at that structure, its Hartree–Fock orbitals and its dipole in small fields, in PySCF (10 atoms): 1,631 s on 8 vCPUs (AMD EPYC).", "CCSD(T) in a quadruple-zeta basis, in PySCF, 6 runs (10 atoms): 236 to 2,067 s each on 16 vCPUs (AMD EPYC, Intel Xeon).", "search over the ions' shapes, conformers and spins, with the learned potential OrbMol-v2, 3 runs (8 to 10 atoms): 47 to 68 s each on 4 vCPUs (AMD EPYC, Intel Xeon).", "ωB97X-D3(BJ) relaxations of a cation, with its vibrations, and its single points in four functionals and with spin–orbit coupling, in PySCF (10 atoms): 686 s on 8 vCPUs (AMD EPYC).", "ωB97X-D3(BJ) relaxations of an anion, with its vibrations, and its single points in four functionals and with spin–orbit coupling, in PySCF (10 atoms): 1,310 s on 8 vCPUs (AMD EPYC).", "ωB97X-D3(BJ) relaxations of a neutral species, with its vibrations, and its single points in four functionals and with spin–orbit coupling, and its ions at that structure, its Hartree–Fock orbitals and its dipole in small fields, in PySCF, 4 runs (1 to 9 atoms): 20 to 1,555 s each on 4 vCPUs (AMD EPYC).", "CCSD(T) in a quadruple-zeta basis, in PySCF, 3 runs (9 atoms): 745 to 1,015 s each on 8 vCPUs (AMD EPYC).", "ωB97X-D3(BJ) relaxations of a cation, with its vibrations, and its single points in four functionals and with spin–orbit coupling, in PySCF, 4 runs (1 to 9 atoms): 14 to 603 s each on 4 vCPUs (AMD EPYC).", "ωB97X-D3(BJ) relaxations of an anion, in PySCF (9 atoms): 1,423 s on 4 vCPUs (AMD EPYC).", "CCSD(T) in a quadruple-zeta basis, in PySCF, 9 runs (1 to 8 atoms): 6 to 244 s each on 4 vCPUs (AMD EPYC, Intel Xeon).", "ωB97X-D3(BJ) relaxations of an anion, with its vibrations, and its single points in four functionals and with spin–orbit coupling, in PySCF, 3 runs (1 to 8 atoms): 13 to 401 s each on 4 vCPUs (AMD EPYC).", "a repeat of a neutral's Hartree–Fock orbitals, in PySCF (10 atoms): 12 s on 16 vCPUs (AMD EPYC).", "a repeat of two charges' ωB97M-V single points, for the orbital between them, in PySCF (10 atoms): 58 s on 8 vCPUs (AMD EPYC)."]}